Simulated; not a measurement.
{"material": "amorphous SiO₂/largely crystalline HfO₂ with an oxide layer of 75% Zr and 25% Na", "family": "dipole layers between amorphous silica and largely crystalline hafnia", "design": {"dopant": "Zr", "codopant": "Na", "share": 25}, "added_cations_1e14_per_cm2": {"Na": 1.81, "Zr": 5.44}, "method": "Learned potentials made this structure. NEP89 quenched the two films, and PET-MAD relaxed them, and then, with every mass set to 25 u, melted the middle of the stack at 5000 K, held it at 3200 K for 4.5 ps, cooled it to 1400 K in 9 ps and then to 100 K, and relaxed it. r²SCAN at 500 eV (PAW, Γ point, dipole correction) then relaxed it for up to 12 steps, towards 0.12 eV/Å. Atoms tagged 0 stayed where the potentials put them, and those tagged 2 moved as one body. The undoped stacks' and crystalline oxides' values were calculated beforehand in the DFT code, with the same PAW files. A threshold shift is the vacuum step of a blank, which is the same stack with a layer of HfO₂, less this stack's.", "check_against_measurements": "This method missed its check: for six elements, differences between mean shifts were 0.32 V off, where 0.25 was allowed and predicting no change gives 0.44. That supports a large change's direction, and not its size. The other quantities are unchecked. No measured shift was compared for Na. No measured shift was compared for Zr.", "limits": "There is no silicon channel, gate metal or fixed charge, and the layer was put at the interface by hand. The potentials have no explicit long-range electrostatics. PET-MAD's energies favour large dipoles more than r²SCAN's do, so it probably exaggerates differences between layers. The slab's free faces can set its gap. The melt's height is fixed by an assumed volume for each oxide, which the added thickness mostly repeats.", "note": "This is one small glass. Its step scatters from glass to glass by 0.6 to 1.2 V, depending on the layer, so only the mean of many is a prediction. A state's shares are as the DFT code divides it among the atoms, and another division would give other shares.", "zero_of_the_shifts": "The blank only adds HfO₂ to HfO₂, which should shift nothing, yet its vacuum step lies 0.26 ± 0.05 V from that of the stack with no layer, for an unknown cause. So the zero of these shifts is unsure by about that much, and those from the blank were mostly more negative than the measured ones.", "threshold_shift_of_all_cells_V": {"mean": -0.462, "standard_error": 0.076, "cells": 128, "mean_from_the_stack_with_no_layer": -0.198}, "r2SCAN": {"vacuum_step_hafnia_less_silica_eV": -1.11, "slab_gap_eV": 3.612, "highest_filled_state_shares": {"O": 0.94, "Si": 0.05, "Hf": 0.0, "Na": 0.01, "Zr": 0.0}, "lowest_empty_state_shares": {"O": 0.41, "Si": 0.01, "Hf": 0.33, "Na": 0.0, "Zr": 0.25}, "threshold_shift_V": -0.483, "largest_force_left_eV_per_angstrom": 0.324, "dopants": {"Na": {"effective_coordination_number": 2.99, "oxygen_bond_angstrom": 2.319, "share_of_its_oxygens_on_Si": 0.67, "share_of_its_oxygens_on_Hf": 0.33}, "Zr": {"effective_coordination_number": 5.24, "oxygen_bond_angstrom": 2.086, "share_of_its_oxygens_on_Si": 0.34, "share_of_its_oxygens_on_Hf": 0.72}}, "Si_O_Si_bridges": 41, "oxygens_on_one_Si": 13, "O_O_bonds": 0}, "structure_from_the_learned_potentials": {"cell_angstrom": [10.5, 10.5, 29.0], "elements": "O O O Si O O Si O O Si Si Si O O Si Si O Si O Si O Si Si Si O O Si O Si O O O Si Si O O Si O O Si O O Si O O O O O O O O O O Si O Si Si O O Si O O O O O O O O Si O O O O O O O Hf Hf Hf Hf Hf Hf O Hf O Hf O O O O Hf O Hf O O O Hf O O Hf O O O O O O Hf Hf O O O O Hf Hf O O O O O O O O O O Hf O O O O O Hf Hf Hf Hf O Hf O Hf O O O O O Hf Na Zr O O Na O O O Zr O Zr Zr O Zr Zr O O O O O O", "tags": "100100001000001110111101111100100010100001000010111100110001100001110101211222212111111212221122221122111111212121212111212221212211222212121221111111111111111111111", "positions_angstrom": [[5.971, 2.064, 12.136], [1.394, 6.51, 7.482], [8.62, 4.161, 5.225], [0.523, 6.564, 11.141], [8.257, 10.079, 8.764], [5.277, 7.773, 5.696], [3.845, 8.242, 6.264], [9.301, 0.424, 6.663], [3.719, 7.857, 11.901], [4.896, 7.31, 8.975], [1.675, 0.043, 8.85], [8.517, 4.153, 8.353], [9.757, 8.275, 7.396], [2.667, 0.768, 7.813], [8.896, 10.448, 10.174], [0.651, 2.558, 15.957], [4.585, 1.492, 14.536], [6.628, 7.547, 6.55], [4.441, 6.131, 9.979], [3.296, 1.179, 11.061], [4.038, 2.076, 9.947], [7.552, 6.36, 13.777], [4.367, 3.67, 6.267], [4.837, 8.968, 11.512], [7.969, 0.971, 10.932], [10.149, 5.177, 11.374], [8.569, 4.974, 11.256], [0.457, 7.416, 12.46], [2.022, 5.938, 6.099], [6.277, 7.185, 8.117], [10.026, 9.735, 10.887], [3.202, 4.806, 6.133], [3.911, 0.792, 6.802], [8.727, 9.536, 7.314], [4.219, 4.187, 14.849], [3.847, 7.892, 7.868], [7.123, 2.354, 11.076], [3.892, 2.138, 5.844], [4.679, 3.568, 7.857], [0.535, 7.675, 8.202], [0.061, 2.708, 6.393], [8.111, 3.473, 11.665], [7.195, 4.681, 5.895], [7.486, 8.92, 6.482], [1.434, 8.998, 8.446], [0.747, 5.16, 5.382], [6.829, 2.632, 15.943], [3.81, 9.864, 6.022], [0.061, 7.137, 9.66], [6.507, 2.664, 9.601], [6.014, 9.136, 12.599], [2.732, 2.06, 12.275], [7.202, 4.192, 7.433], [10.064, 4.243, 6.044], [7.78, 6.069, 12.178], [3.514, 6.335, 11.341], [5.148, 2.332, 8.785], [7.341, 6.294, 5.834], [0.371, 0.977, 8.649], [4.443, 5.649, 14.136], [2.176, 0.257, 10.349], [2.702, 7.331, 5.51], [9.688, 4.899, 7.496], [8.979, 2.593, 8.469], [5.714, 4.137, 5.417], [2.042, 6.002, 10.864], [3.909, 5.395, 12.609], [8.201, 5.013, 9.67], [9.943, 1.676, 7.518], [5.222, 8.602, 9.981], [5.21, 1.019, 7.798], [4.279, 0.022, 11.704], [10.006, 0.749, 23.775], [8.086, 4.284, 18.062], [3.11, 9.43, 20.149], [1.256, 3.142, 21.759], [3.009, 4.559, 22.241], [1.256, 1.897, 23.347], [8.262, 7.141, 23.35], [4.947, 2.806, 16.212], [6.508, 4.56, 22.24], [8.297, 2.917, 19.609], [3.592, 6.76, 14.974], [4.721, 2.773, 19.648], [4.725, 6.685, 17.98], [8.242, 1.249, 15.785], [4.909, 1.429, 17.846], [8.268, 8.391, 21.768], [9.56, 2.949, 16.013], [1.258, 5.67, 21.96], [10.009, 9.805, 22.253], [1.26, 8.391, 21.767], [8.555, 7.91, 19.807], [1.347, 4.463, 18.139], [10.012, 8.438, 23.73], [3.008, 8.44, 23.723], [8.258, 1.894, 23.345], [3.006, 3.192, 23.716], [10.0, 9.513, 20.13], [6.435, 5.519, 18.403], [10.007, 3.19, 23.721], [4.757, 0.421, 21.957], [6.42, 4.282, 20.073], [8.216, 1.322, 17.998], [3.085, 4.245, 20.115], [6.689, 6.978, 19.718], [4.722, 8.163, 19.711], [9.973, 0.163, 18.351], [4.76, 5.674, 21.952], [8.363, 5.228, 14.633], [6.505, 3.191, 23.711], [7.567, 6.585, 17.03], [3.006, 9.808, 22.25], [2.981, 5.517, 18.511], [3.013, 5.997, 23.769], [4.749, 4.117, 17.963], [8.26, 0.418, 21.961], [10.037, 1.724, 19.684], [9.597, 10.157, 16.264], [10.234, 7.024, 19.464], [3.007, 0.751, 23.772], [6.369, 9.527, 20.086], [1.255, 0.419, 21.962], [4.755, 3.147, 21.757], [6.507, 9.808, 22.249], [9.934, 4.169, 20.165], [6.509, 5.997, 23.768], [0.838, 1.77, 17.46], [8.263, 3.142, 21.759], [8.26, 5.67, 21.957], [8.475, 8.41, 16.202], [1.12, 3.081, 19.572], [4.756, 1.897, 23.341], [4.761, 7.144, 23.347], [10.008, 5.995, 23.773], [10.009, 4.557, 22.245], [5.976, 6.13, 14.122], [1.259, 7.142, 23.352], [6.928, 10.127, 16.307], [6.51, 8.439, 23.721], [2.87, 1.824, 19.404], [4.759, 8.396, 21.765], [6.505, 0.751, 23.77], [1.4, 8.232, 19.602], [9.88, 9.243, 13.013], [5.965, 0.542, 13.386], [2.994, 6.888, 19.991], [8.008, 7.831, 14.322], [1.11, 6.468, 14.399], [9.956, 6.979, 16.198], [6.496, 1.754, 19.782], [1.299, 9.809, 18.284], [6.481, 0.11, 18.344], [1.386, 3.875, 15.282], [2.673, 2.491, 14.221], [2.836, 0.621, 17.624], [1.03, 1.478, 14.768], [3.656, 8.06, 16.557], [9.109, 5.2, 16.43], [3.011, 2.161, 16.339], [8.339, 9.113, 18.237], [2.185, 7.313, 17.656], [2.975, 9.78, 16.078], [7.836, 0.73, 13.929], [4.721, 9.289, 18.0]]}, "structure_after_r2SCAN": {"cell_angstrom": [10.5, 10.5, 29.0], "elements": "O O O Si O O Si O O Si Si Si O O Si Si O Si O Si O Si Si Si O O Si O Si O O O Si Si O O Si O O Si O O Si O O O O O O O O O O Si O Si Si O O Si O O O O O O O O Si O O O O O O O Hf Hf Hf Hf Hf Hf O Hf O Hf O O O O Hf O Hf O O O Hf O O Hf O O O O O O Hf Hf O O O O Hf Hf O O O O O O O O O O Hf O O O O O Hf Hf Hf Hf O Hf O Hf O O O O O Hf Na Zr O O Na O O O Zr O Zr Zr O Zr Zr O O O O O O", "tags": "100100001000001110111101111100100010100001000010111100110001100001110101211222212111111212221122221122111111212121212111212221212211222212121221111111111111111111111", "positions_angstrom": [[6.125, 2.166, 12.318], [1.394, 6.51, 7.482], [8.62, 4.161, 5.225], [0.548, 6.501, 11.13], [8.257, 10.079, 8.764], [5.277, 7.773, 5.696], [3.845, 8.242, 6.264], [9.301, 0.424, 6.663], [3.807, 7.703, 11.937], [4.896, 7.31, 8.975], [1.675, 0.043, 8.85], [8.517, 4.153, 8.353], [9.757, 8.275, 7.396], [2.667, 0.768, 7.813], [8.676, 10.283, 10.279], [0.625, 1.868, 15.876], [4.409, 0.93, 14.278], [6.628, 7.547, 6.55], [4.444, 6.08, 9.906], [3.35, 1.071, 11.003], [4.042, 2.051, 9.937], [7.552, 5.563, 13.927], [4.367, 3.67, 6.267], [4.874, 8.875, 11.549], [7.513, 0.611, 10.976], [10.24, 5.065, 11.355], [8.709, 4.634, 11.238], [0.424, 7.371, 12.432], [2.022, 5.938, 6.099], [6.277, 7.185, 8.117], [9.948, 9.804, 10.947], [3.202, 4.806, 6.133], [3.911, 0.792, 6.802], [8.727, 9.536, 7.314], [4.075, 3.54, 14.655], [3.847, 7.892, 7.868], [7.117, 2.213, 11.074], [3.892, 2.138, 5.844], [4.679, 3.568, 7.857], [0.535, 7.675, 8.202], [0.061, 2.708, 6.393], [8.478, 3.024, 11.396], [7.195, 4.681, 5.895], [7.486, 8.92, 6.482], [1.434, 8.998, 8.446], [0.747, 5.16, 5.382], [6.692, 1.573, 15.306], [3.81, 9.864, 6.022], [0.092, 7.097, 9.657], [6.496, 2.623, 9.631], [6.033, 8.997, 12.646], [2.658, 1.94, 12.15], [7.202, 4.192, 7.433], [10.064, 4.243, 6.044], [7.768, 5.382, 12.329], [3.593, 6.2, 11.314], [5.148, 2.332, 8.785], [7.341, 6.294, 5.834], [0.371, 0.977, 8.649], [4.441, 4.996, 13.995], [2.237, 0.121, 10.332], [2.702, 7.331, 5.51], [9.688, 4.899, 7.496], [8.979, 2.593, 8.469], [5.714, 4.137, 5.417], [2.079, 5.942, 10.923], [4.096, 5.101, 12.406], [8.221, 4.934, 9.72], [9.943, 1.676, 7.518], [5.244, 8.551, 10.004], [5.21, 1.019, 7.798], [4.398, -0.032, 11.625], [10.052, -0.184, 23.534], [8.11, 3.467, 17.838], [3.161, 8.54, 19.9], [1.303, 2.209, 21.519], [3.055, 3.626, 22.0], [1.303, 0.964, 23.106], [8.308, 6.208, 23.11], [4.926, 2.043, 15.981], [6.555, 3.628, 21.999], [8.319, 2.068, 19.375], [3.572, 6.129, 14.767], [4.764, 1.924, 19.398], [4.803, 5.873, 17.74], [8.358, 0.469, 15.614], [4.954, 0.651, 17.555], [8.314, 7.458, 21.527], [9.541, 2.205, 15.972], [1.304, 4.737, 21.719], [10.055, 8.873, 22.012], [1.306, 7.458, 21.526], [8.548, 7.028, 19.506], [1.297, 3.744, 17.944], [10.058, 7.505, 23.489], [3.054, 7.507, 23.482], [8.304, 0.962, 23.104], [3.052, 2.259, 23.475], [10.076, 8.606, 19.909], [6.509, 4.707, 18.238], [10.053, 2.258, 23.48], [4.803, -0.512, 21.716], [6.47, 3.396, 19.833], [8.265, 0.588, 17.82], [3.116, 3.38, 19.839], [6.66, 6.078, 19.64], [4.786, 7.298, 19.482], [10.008, -0.63, 18.232], [4.806, 4.741, 21.711], [8.438, 4.506, 14.805], [6.552, 2.258, 23.47], [7.93, 5.955, 17.291], [3.052, 8.875, 22.009], [3.026, 4.701, 18.26], [3.059, 5.064, 23.528], [4.827, 3.326, 17.729], [8.306, -0.515, 21.72], [10.083, 0.877, 19.563], [9.713, 9.42, 16.107], [10.255, 6.183, 19.146], [3.054, -0.182, 23.531], [6.428, 8.637, 19.862], [1.302, -0.514, 21.722], [4.801, 2.215, 21.516], [6.554, 8.876, 22.008], [9.965, 3.321, 19.91], [6.556, 5.065, 23.527], [0.871, 1.052, 17.354], [8.31, 2.209, 21.518], [8.306, 4.738, 21.716], [8.603, 7.68, 16.116], [1.152, 2.269, 19.347], [4.802, 0.964, 23.1], [4.807, 6.211, 23.106], [10.055, 5.063, 23.532], [10.056, 3.624, 22.004], [6.004, 5.235, 14.301], [1.306, 6.21, 23.111], [7.063, 9.381, 16.138], [6.557, 7.507, 23.48], [2.932, 0.967, 19.209], [4.805, 7.463, 21.524], [6.552, -0.182, 23.529], [1.436, 7.396, 19.349], [10.305, 9.436, 13.104], [6.205, 0.413, 13.335], [3.025, 6.003, 19.755], [7.862, 7.069, 14.401], [1.123, 6.274, 14.248], [10.124, 6.325, 16.017], [6.503, 0.876, 19.564], [1.34, 9.051, 18.082], [6.525, -0.717, 18.131], [1.255, 3.256, 15.254], [2.586, 1.976, 14.1], [2.821, -0.102, 17.404], [0.984, 0.835, 14.642], [3.738, 7.347, 16.367], [9.442, 4.508, 16.487], [2.985, 1.551, 16.222], [8.38, 8.444, 18.106], [2.269, 6.562, 17.448], [3.065, 9.077, 15.899], [8.165, 0.09, 13.71], [4.856, 8.466, 17.787]]}, "run_times": ["melt and quench of 2 cells with the learned potential PET-MAD, 64 runs (165 atoms): 2,110 to 6,546 s each on 4 vCPUs (AMD EPYC, Intel Xeon).", "r²SCAN relaxation, 128 runs (165 atoms): 109 to 1,124 s each on 16 vCPUs (AMD EPYC, Intel Xeon).", "HSE06 single point, 4 runs (165 atoms): 453 to 757 s each on 16 vCPUs (AMD EPYC)."]}